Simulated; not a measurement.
{"series": "Knocking N, kicked with any ligands of its own, off bare Mo(110), along the normal, after a modification (added N)", "what_changes": "the coverage, and with it the site", "about": "These values are gathered from the members' own records, and the series may have further members that aren't given here. A pair of members is compared in the methods that have both. The methods disagree on it if two put it in opposite orders, each by more than any stated margin, and it's otherwise too close to tell if one is within that margin. Signs are counted likewise. A percentage is null where the mean size is within the margin. Agreement between methods doesn't show that they're right.", "quantities": [{"quantity": "the least kick that takes it off, in eV", "methods_and_checks": ["Molecular dynamics in r²SCAN in VASP, on few k-points, with each threshold found to within 3%. Where surfaces are compared, each has one site, chosen for its few bonds to the host, and beside a foreign atom if any is. It needn't be the easiest site. A group's atoms all get the same velocity, and the threshold for a recoil of just one of them could be quite different. A sample was searched again in other functionals. Three thresholds in r²SCAN were checked against electron-beam damage. A threshold's largest part is the energy to free an atom, which was checked by 24 elements' cohesive energies, without zero-point or spin–orbit terms. In r²SCAN those are a mean of 0.36 eV (6%) off, and the differences between elements 0.51 eV (25%), of which 94% have the right sign. The three thresholds meet the marks that were set beforehand, but those differences miss theirs, of 20%, so a comparison between elemental solids is rough."], "members": [{"member": "1 in the cell, or 1.2 per nm²: N from atom 60, with 4 bonds to Mo", "r²SCAN": 6.77}, {"member": "3 in the cell, or 3.6 per nm²: N from atom 60, with 3 bonds to Mo", "r²SCAN": 7.11}, {"member": "4 in the cell, or 4.8 per nm²: N from atom 60, with 3 bonds to Mo", "r²SCAN": 7.41}, {"member": "6 in the cell, or 7.2 per nm²: N from atom 65, with 3 bonds to Mo", "r²SCAN": 6.61}, {"member": "9 in the cell, or 10.7 per nm²: N from atom 68, with 3 bonds to Mo", "note": "After a weaker kick it comes back while moving fast sideways, and might then bounce off.", "r²SCAN": 9.69}, {"member": "12 in the cell, or 14.3 per nm²: N from atom 68, with 2 bonds to Mo", "note": "After a weaker kick it comes back while moving fast sideways, and might then bounce off.", "r²SCAN": 7.94}]}, {"quantity": "the frozen removal energy, in eV", "methods_and_checks": ["In VASP, on few k-points. The energy to take the kicked atoms far away with every atom frozen, theirs and the slab's, as single points on the r²SCAN structure. The slab and the free atoms are each neutral, and each the lowest that a few starting spins led to. The other methods start from r²SCAN's electronic states, and only rVV10 has long-range dispersion. Nothing relaxes, so it's more than a desorption energy. It can't be measured."], "members": [{"member": "1 in the cell, or 1.2 per nm²: N from atom 60, with 4 bonds to Mo", "r²SCAN": 6.59, "r²SCAN+rVV10": 6.7, "PBEsol": 7.35, "RPBE": 6.36}, {"member": "3 in the cell, or 3.6 per nm²: N from atom 60, with 3 bonds to Mo", "r²SCAN": 6.92, "r²SCAN+rVV10": 7.03, "PBEsol": 7.67, "RPBE": 6.67}, {"member": "4 in the cell, or 4.8 per nm²: N from atom 60, with 3 bonds to Mo", "r²SCAN": 7.15, "r²SCAN+rVV10": 7.26, "PBEsol": 7.94, "RPBE": 6.9}, {"member": "6 in the cell, or 7.2 per nm²: N from atom 65, with 3 bonds to Mo", "r²SCAN": 6.38, "r²SCAN+rVV10": 6.49, "PBEsol": 7.19, "RPBE": 6.2}, {"member": "9 in the cell, or 10.7 per nm²: N from atom 68, with 3 bonds to Mo", "r²SCAN": 7.07, "r²SCAN+rVV10": 7.2, "PBEsol": 7.87, "RPBE": 6.8}, {"member": "12 in the cell, or 14.3 per nm²: N from atom 68, with 2 bonds to Mo", "r²SCAN": 6.84, "r²SCAN+rVV10": 6.91, "PBEsol": 7.61, "RPBE": 6.76}], "agreement": {"margin": 0.1, "all methods": {"on_each_member's_sign": {"agree": 6, "disagree": 0}, "on_each_pair's_order": {"agree": 12, "disagree": 0, "too_close_to_tell": 3}}, "r²SCAN+rVV10 against r²SCAN": {"on_each_member's_sign": {"agree": 6, "disagree": 0}, "on_each_pair's_order": {"agree": 13, "disagree": 0, "too_close_to_tell": 2}, "mean_difference": 0.107, "mean_absolute_difference_as_percent_of_the_mean_size": 1.6, "mean_absolute_difference_in_changes_between_members_as_percent_of_their_mean_size": 5.6}, "PBEsol against r²SCAN": {"on_each_member's_sign": {"agree": 6, "disagree": 0}, "on_each_pair's_order": {"agree": 13, "disagree": 0, "too_close_to_tell": 2}, "mean_difference": 0.78, "mean_absolute_difference_as_percent_of_the_mean_size": 11.4, "mean_absolute_difference_in_changes_between_members_as_percent_of_their_mean_size": 8.2}, "RPBE against r²SCAN": {"on_each_member's_sign": {"agree": 6, "disagree": 0}, "on_each_pair's_order": {"agree": 12, "disagree": 0, "too_close_to_tell": 3}, "mean_difference": -0.21, "mean_absolute_difference_as_percent_of_the_mean_size": 3.1, "mean_absolute_difference_in_changes_between_members_as_percent_of_their_mean_size": 22.0}}}]}